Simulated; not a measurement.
{"formula": "BaMn(PO4)2", "space_group": "C2/m", "property": "band gap and magnetic moments under pressure", "method": {"name": "r²SCAN+U (U = 1.7 eV on Mn), from cells of slightly less and more volume with the shape and atoms relaxed, at 0 K", "program": "dft", "known_error": "In our tests of r²SCAN on nine mostly stiff crystals without moments, the gap's dE/d ln V was on average 1.0 eV from the measured one and its dE/dP 7 meV per GPa, though a soft crystal's error per GPa can be many times that, and those tests say nothing of a magnet's slopes."}, "notes": ["The remaining notes are on the crystal's structure and ground state.", "In our tests on oxides, the gap in r²SCAN with a U missed measured ones by 0.5 eV on average, and was about as often too wide as too narrow.", "r²SCAN+U can choose the wrong magnetic order, or give one to a crystal that really has none."], "structure": {"cell": {"a": 7.984, "b": 5.127, "c": 7.693, "beta": 95.08}, "sites": [["Ba", "2a", 0, 0, 0], ["Mn", "2c", 0, 0, 0.5], ["P", "4i", 0.3703, 0, 0.6955], ["O", "4i", 0.2313, 0, 0.5466], ["O", "4i", 0.3175, 0, 0.8798], ["O", "8j", 0.0172, 0.2546, 0.3227]], "relaxed_in": "r²SCAN+U (U = 1.7 eV on Mn)", "starting_structure": "a calculated one, made by putting other elements into a structure from the Materials Project or the Crystallography Open Database and relaxing it with the learned potential PET-OMat"}, "values": {"gap_slope_with_pressure_meV_per_GPa": 52.1, "gap_slope_with_log_volume_eV": -3.5, "least_direct_gap_slope_with_log_volume_eV": -3.45, "log_moment_slope_with_log_volume": 0.2, "hydrostatic_bulk_modulus_GPa": 67.1}, "ground_state": {"method": "r²SCAN+U", "program": "dft", "energy_above_hull_meV_per_atom": 0, "band_gap_eV": 2.2, "magnetic_order": "antiferromagnetic"}, "notes_on_the_results": {"notes": ["With 2% less and more volume (steps of 0.02 in ln V), and the shape and atoms relaxed, in the same magnetic order, the pressure changes by +1.38 and −1.30 GPa, which is a bulk modulus of 67.1 GPa. Each 1% of volume changes a by 0.51%, b by 0.08% and c by 0.38%, and the angles too.", "The r²SCAN+U gap changes by +70 meV when squeezed and by −70 meV when stretched, so dE/d ln V is −3.50 eV and dE/dP is 52.1 meV per GPa.", "The least direct gap changes by +69 meV when squeezed and by −69 meV when stretched, so its dE/d ln V is −3.45 eV and its dE/dP is 51.4 meV per GPa.", "The integral of the spin density's size, which is 0.28 μB per atom, changes by −0.40% when squeezed and by +0.42% when stretched, so d ln m/d ln V is 0.20."]}, "run_times": {"this_property": ["r²SCAN+U relaxation in a fixed cell, 11 runs (24 atoms, 128 k-points, spin-polarised): from 44 s (2 steps) to 85 s (6 steps) on 16 vCPUs (AMD EPYC), summing to 12 min.", "r²SCAN+U single point with band energies, 3 runs (24 atoms, 128 k-points, bands at 82 k-points, spin-polarised): 40 to 42 s each on 16 vCPUs (AMD EPYC), summing to 2.0 min.", "Together these used 3.7 vCPU-hours."]}}